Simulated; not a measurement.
{"formula": "CaLaNiSi", "space_group": "R3m", "property": "Bader charges", "method": {"name": "r²SCAN+rVV10, with Bader's analysis of the density", "program": "our DFT code", "known_error": "In our tests on over 100 crystals, our DFT code's and VASP's mean charges of an element differed by 0.01 e in the median, and by about 0.3 e at most, in perchlorates, where our DFT code's match a calculation with all the electrons."}, "notes": ["A Bader charge is not an oxidation state: in a salt it's usually smaller, and in an alloy it also counts how the atoms share the space.", "Our own script averages the atoms' charges, and gives any maximum of the density on a bond between two like atoms of a non-metal or metalloid to those atoms.", "Electrons between the atoms, as in an electride, count as an atom's unless the density has a maximum there."], "structure": {"cell": {"a": 4.033, "c": 22.847}, "sites": [["Ca", "3a", 0, 0, 0], ["La", "3a", 0, 0, 0.1701], ["Ni", "3a", 0, 0, 0.7525], ["Si", "3a", 0, 0, 0.4181]], "relaxed_in": "r²SCAN+rVV10", "starting_structure": "a calculated one from the Alexandria database"}, "values": {"mean_charges_e": {"Ca": 1.14, "La": 0.75, "Ni": -0.98, "Si": -0.92}, "mean_basin_volumes_Å3": {"Ca": 21.9, "La": 40.6, "Ni": 20.6, "Si": 24.3}}, "ground_state": {"method": "r²SCAN+rVV10", "program": "our DFT code", "energy_above_hull_meV_per_atom": 79, "magnetic_order": "none"}, "run_times": {"this_property": ["Our DFT code, r²SCAN+rVV10 single point with Bader charges (4 atoms, 2,646 k-points): 16 s on 16 vCPUs (AMD EPYC)."]}}